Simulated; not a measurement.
{"formula": "Ce3AlN", "space_group": "Pm-3m", "property": "relaxed structure and formation energy", "method": {"name": "r²SCAN", "program": "dft", "known_error": "On compounds other than oxides and halides in our tests, it missed measured formation enthalpies by 0.06 eV per atom and volumes by 1.6% on average."}, "notes": ["A learned potential took the relaxation's first steps, and DFT finished it. No distortion of lower symmetry was looked for, except any that an order of spins or orbitals brings, so the crystal may be unstable against one.", "The hull is built from a list of measured and predicted phases of these elements, in the same method. Most of those were relaxed by a learned potential and then loosely by DFT, which in a few left the potential's cell as it was.", "The states at the Fermi level are averaged over about 0.1 eV.", "The formation energy is relative to fcc Ce, fcc Al and N₂ molecules.", "Our list of phases has no other structure of this formula, so none was compared.", "r²SCAN leaves the 4f electron of trivalent Ce at the Fermi level, which can make an insulator a metal. A partly filled 4f shell has several states in r²SCAN, and a calculation can end in one that is up to 0.1 eV per atom above the lowest.", "r²SCAN can give a metal moments that are too large, or that the real one lacks, and can choose the wrong order.", "The moment on Ce is the spin alone, without the orbital moment, which opposes the spin and is usually larger."], "caution": "Some of these results are doubtful; see the notes after them.", "structure": {"cell": {"a": 4.912}, "sites": [["Ce", "3c", 0, 0.5, 0.5], ["Al", "1a", 0, 0, 0], ["N", "1b", 0.5, 0.5, 0.5]], "relaxed_in": "r²SCAN", "before_relaxation": {"source": "a calculated one from the Materials Project", "space_group": "Pm-3m", "cell": {"a": 4.909}, "sites": [["Ce", "3c", 0, 0.5, 0.5], ["Al", "1a", 0, 0, 0], ["N", "1b", 0.5, 0.5, 0.5]]}}, "values": {"formation_energy_eV_per_atom": -0.88, "energy_above_hull_meV_per_atom": 0, "cohesive_energy_eV_per_atom": 4.94, "band_gap_eV": 0.0, "states_at_fermi_level_per_eV_per_atom": 1.15, "unenhanced_sommerfeld_coefficient_mJ_per_K2_per_mol_of_atoms": 2.72, "density_g_per_cm3": 6.47, "volume_Å3_per_atom": 23.7, "magnetic_order": "ferromagnetic", "kind_of_order_is_decided_in_this_method": false, "net_moment_μB_per_formula_unit": 2.69, "dimensions_of_bonding": 3, "is_polar": false, "nearest_neighbours_Å": {"Ce–N": 2.46, "Ce–Al": 3.47}, "neighbours": {"Ce": "2 N at 2.46 Å (180° apart), 8 Ce at 3.47 Å and 4 Al at 3.47 Å", "Al": "12 Ce at 3.47 Å [cuboctahedron]", "N": "6 Ce at 2.46 Å [NCe₆ octahedron]"}, "lowest_mixture_of_other_formulas": [{"formula": "CeN", "space_group": "Fm-3m", "share_of_atoms": 0.4, "formation_energy_eV_per_atom": -1.7, "structure_is_from": "the Materials Project"}, {"formula": "Ce17Al12", "space_group": "I-43m", "share_of_atoms": 0.305, "formation_energy_eV_per_atom": -0.352, "structure_is_by_analogy": true}, {"formula": "Ce3Al", "space_group": "Pm-3m", "share_of_atoms": 0.295, "formation_energy_eV_per_atom": -0.229, "structure_is_from": "the Materials Project"}], "energy_above_that_mixture_meV_per_atom": -25}, "notes_on_the_results": {"notes": ["Another state ties with parallel spins, which are shown by convention.", "The Ce₃Al in the mixture lies 18 meV per atom below a measured form, which is in space group P6_3/mmc (COD 1540060).", "The relaxed crystal is itself among the listed phases, one from the Materials Project, and the Materials Project or the COD lists a sample in its space group.", "The magnetic order is undecided, since the lowest states are too close to rank with confidence."]}, "run_times": {"relaxation_and_ground_state": ["r²SCAN single point, 9 runs: from 5 s (5 atoms, 5×5×5 k-mesh, spin-polarised) to 72 s (10 atoms, 216 k-points, spin-polarised, light settings) on 4 vCPUs (AMD EPYC), summing to 5.2 min.", "r²SCAN single point, 2 runs (10 atoms, spin-polarised): 25 s (250 k-points, light settings) and 26 s (7×7×7 k-mesh) on 16 vCPUs (AMD EPYC).", "r²SCAN relaxation (5 atoms, 500 k-points, spin-polarised, 5 steps): 50 s on 4 vCPUs (AMD EPYC).", "r²SCAN relaxation (10 atoms, 6×6×6 k-mesh, spin-polarised, 4 steps): 43 s on 16 vCPUs (AMD EPYC).", "r²SCAN single point with band energies (5 atoms, 686 k-points, bands at 85 k-points, spin-polarised): 31 s on 4 vCPUs (AMD EPYC).", "Together these used 51 vCPU-minutes."]}}